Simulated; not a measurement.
{"formula": "CaCuSi4O10", "space_group": "P4/ncc", "property": "infrared spectrum", "method": {"name": "r²SCAN, from the harmonic vibrations at Γ and the Born charges, with those charges from Berry phases, and with the electronic permittivity in HSE06", "program": "dft", "known_error": "In our tests of r²SCAN on 200 measured infrared and Raman lines of 41 crystals, half of the frequencies were within 1.6% and nine in ten within 7%, soft ones worst, but no intensity was compared with a measurement; none of those tests was on a magnet."}, "notes": ["In our tests HSE06's electronic permittivity was 5% below the measured one in MnO, and 7 to 25% below PBEsol+U's in four oxides.", "By symmetry, the optical modes are 11A1g + 12B1g + 11B2g + 25Eg, seen in Raman spectra alone; 12A2u + 24Eu, seen in infrared spectra alone; and 12A1u + 12A2g + 11B1u + 10B2u, seen in neither.", "Only a few kinds of bond are examined in naming a mode's motion, so it may also stretch others.", "The lines are at their harmonic, transverse frequencies. Stability away from Γ wasn't calculated. Intensities are areas, averaged over directions and for a mole of the formula as it's written. A relative one has the largest as 100, and is null where symmetry forbids the line. Brackets give the direction of the field that is absorbed. Only the main shares of the kinetic energy are given.", "The remaining notes are on the crystal's structure and ground state.", "r²SCAN can choose the wrong magnetic order, or give one to a crystal that really has none."], "caution": "The crystal's structure or ground state is in some doubt; see the notes after the results.", "structure": {"origin_choice": 2, "cell": {"a": 7.306, "c": 15.155}, "sites": [["Ca", "4b", 0.75, 0.25, 0], ["Cu", "4c", 0.25, 0.25, 0.082], ["Si", "16g", 0.0022, 0.0731, 0.3531], ["O", "8f", 0.5391, 0.4609, 0.25], ["O", "16g", 0.003, 0.7072, 0.6258], ["O", "16g", 0.0068, 0.1486, 0.0816]], "relaxed_in": "r²SCAN", "starting_structure": "a measured one from the Crystallography Open Database"}, "values": {"infrared_active_lines": 36, "strongest_line_cm-1": 1058, "its_intensity_km_per_mol": 2531, "total_intensity_km_per_mol": 12311, "highest_polar_longitudinal_frequency_cm-1": 1296, "lines": [{"frequency_cm-1": 46, "symmetry": "Eg", "relative_intensity": null, "raman_active": true, "kinetic_energy": "O 49%, Si 32%"}, {"frequency_cm-1": 63, "symmetry": "B1u", "relative_intensity": null, "raman_active": false, "kinetic_energy": "O 89%"}, {"frequency_cm-1": 68, "symmetry": "Eu (⊥ c)", "relative_intensity": 0, "raman_active": false, "kinetic_energy": "O 69%, Si 25%"}, {"frequency_cm-1": 71, "symmetry": "B2g", "relative_intensity": null, "raman_active": true, "kinetic_energy": "O 97%"}, {"frequency_cm-1": 72, "symmetry": "B1g", "relative_intensity": null, "raman_active": true, "kinetic_energy": "O 77%, Si 16%"}, {"frequency_cm-1": 79, "symmetry": "B2u", "relative_intensity": null, "raman_active": false, "kinetic_energy": "O 100%"}, {"frequency_cm-1": 84, "symmetry": "A2g", "relative_intensity": null, "raman_active": false, "kinetic_energy": "O 76%, Cu 19%"}, {"frequency_cm-1": 85, "symmetry": "A2u (∥ c)", "relative_intensity": 0, "raman_active": false, "kinetic_energy": "O 76%, Cu 16%"}, {"frequency_cm-1": 86, "symmetry": "Eg", "relative_intensity": null, "raman_active": true, "kinetic_energy": "O 78%, Si 18%"}, {"frequency_cm-1": 89, "symmetry": "Eu (⊥ c)", "relative_intensity": 0, "raman_active": false, "kinetic_energy": "O 35%, Cu 24%, Ca 21%"}, {"frequency_cm-1": 98, "symmetry": "Eg", "relative_intensity": null, "raman_active": true, "kinetic_energy": "O 68%"}, {"frequency_cm-1": 100, "symmetry": "Eu (⊥ c)", "relative_intensity": 0, "raman_active": false, "kinetic_energy": "O 93%"}, {"frequency_cm-1": 103, "symmetry": "A2g", "relative_intensity": null, "raman_active": false, "kinetic_energy": "O 43%, Si 30%, Cu 27%"}, {"frequency_cm-1": 113, "symmetry": "Eg", "relative_intensity": null, "raman_active": true, "kinetic_energy": "O 39%, Cu 23%, Si 21%"}, {"frequency_cm-1": 119, "symmetry": "B1g", "relative_intensity": null, "raman_active": true, "kinetic_energy": "O 82%"}, {"frequency_cm-1": 126, "symmetry": "B2g", "relative_intensity": null, "raman_active": true, "kinetic_energy": "O 90%"}, {"frequency_cm-1": 127, "symmetry": "B2u", "relative_intensity": null, "raman_active": false, "kinetic_energy": "O 90%"}, {"frequency_cm-1": 133, "symmetry": "B1u", "relative_intensity": null, "raman_active": false, "kinetic_energy": "O 88%"}, {"frequency_cm-1": 134, "symmetry": "A1u", "relative_intensity": null, "raman_active": false, "kinetic_energy": "Cu 75%, O 20%"}, {"frequency_cm-1": 138, "symmetry": "A1g", "relative_intensity": null, "raman_active": true, "kinetic_energy": "Cu 84%"}, {"frequency_cm-1": 153, "symmetry": "A1u", "relative_intensity": null, "raman_active": false, "kinetic_energy": "O 50%, Si 28%"}, {"frequency_cm-1": 165, "symmetry": "A1g", "relative_intensity": null, "raman_active": true, "kinetic_energy": "O 60%, Si 31%"}, {"frequency_cm-1": 176, "symmetry": "A2u (∥ c)", "relative_intensity": 0, "raman_active": false, "kinetic_energy": "Cu 49%, O 25%, Ca 23%"}, {"frequency_cm-1": 183, "symmetry": "Eg", "relative_intensity": null, "raman_active": true, "kinetic_energy": "Ca 72%"}, {"frequency_cm-1": 186, "symmetry": "A2g", "relative_intensity": null, "raman_active": false, "kinetic_energy": "Cu 53%, O 31%, Si 16%"}, {"frequency_cm-1": 189, "symmetry": "Eu (⊥ c)", "relative_intensity": 11, "raman_active": false, "kinetic_energy": "Ca 79%"}, {"frequency_cm-1": 190, "symmetry": "B2g", "relative_intensity": null, "raman_active": true, "kinetic_energy": "Ca 90%"}, {"frequency_cm-1": 196, "symmetry": "A2u (∥ c)", "relative_intensity": 6, "raman_active": false, "kinetic_energy": "O 48%, Si 18%, Ca 17%"}, {"frequency_cm-1": 198, "symmetry": "Eg", "relative_intensity": null, "raman_active": true, "kinetic_energy": "Ca 61%, O 27%"}, {"frequency_cm-1": 200, "symmetry": "B1g", "relative_intensity": null, "raman_active": true, "kinetic_energy": "Ca 51%, O 34%, Si 15%"}, {"frequency_cm-1": 208, "symmetry": "Eu (⊥ c)", "relative_intensity": 0, "raman_active": false, "kinetic_energy": "Ca 65%, O 22%"}, {"frequency_cm-1": 220, "symmetry": "B1u", "relative_intensity": null, "raman_active": false, "kinetic_energy": "O 55%, Si 45%"}, {"frequency_cm-1": 231, "symmetry": "B1g", "relative_intensity": null, "raman_active": true, "kinetic_energy": "O 37%, Si 36%, Ca 27%"}, {"frequency_cm-1": 231, "symmetry": "A1u", "relative_intensity": null, "raman_active": false, "kinetic_energy": "O 51%, Ca 38%"}, {"frequency_cm-1": 235, "symmetry": "Eu (⊥ c)", "relative_intensity": 2, "raman_active": false, "kinetic_energy": "O 43%, Cu 39%, Si 15%"}, {"frequency_cm-1": 236, "symmetry": "Eg", "relative_intensity": null, "raman_active": true, "kinetic_energy": "Cu 44%, O 38%, Si 16%"}, {"frequency_cm-1": 240, "symmetry": "A1u", "relative_intensity": null, "raman_active": false, "kinetic_energy": "O 63%, Ca 33%"}, {"frequency_cm-1": 240, "symmetry": "A2g", "relative_intensity": null, "raman_active": false, "kinetic_energy": "O 70%, Si 30%"}, {"frequency_cm-1": 245, "symmetry": "A1g", "relative_intensity": null, "raman_active": true, "kinetic_energy": "O 94%"}, {"frequency_cm-1": 257, "symmetry": "Eu (⊥ c)", "relative_intensity": 0, "raman_active": false, "kinetic_energy": "O 47%, Cu 38%"}, {"frequency_cm-1": 265, "symmetry": "Eg", "relative_intensity": null, "raman_active": true, "kinetic_energy": "O 54%, Cu 27%"}, {"frequency_cm-1": 272, "symmetry": "A2u (∥ c)", "relative_intensity": 5, "raman_active": false, "kinetic_energy": "O 49%, Ca 43%"}, {"frequency_cm-1": 280, "symmetry": "Eu (⊥ c)", "relative_intensity": 2, "raman_active": false, "kinetic_energy": "O 70%, Cu 24%"}, {"frequency_cm-1": 283, "symmetry": "B2u", "relative_intensity": null, "raman_active": false, "kinetic_energy": "O 95%"}, {"frequency_cm-1": 295, "symmetry": "Eg", "relative_intensity": null, "raman_active": true, "kinetic_energy": "O 82%"}, {"frequency_cm-1": 298, "symmetry": "Eu (⊥ c)", "relative_intensity": 0, "raman_active": false, "kinetic_energy": "O 91%"}, {"frequency_cm-1": 308, "symmetry": "Eg", "relative_intensity": null, "raman_active": true, "kinetic_energy": "O 83%"}, {"frequency_cm-1": 312, "symmetry": "B2g", "relative_intensity": null, "raman_active": true, "kinetic_energy": "O 89%"}, {"frequency_cm-1": 324, "symmetry": "Eu (⊥ c)", "relative_intensity": 1, "raman_active": false, "kinetic_energy": "O 86%"}, {"frequency_cm-1": 325, "symmetry": "B2u", "relative_intensity": null, "raman_active": false, "kinetic_energy": "Si 62%, O 38%"}, {"frequency_cm-1": 326, "symmetry": "B1g", "relative_intensity": null, "raman_active": true, "kinetic_energy": "O 96%"}, {"frequency_cm-1": 326, "symmetry": "B1u", "relative_intensity": null, "raman_active": false, "kinetic_energy": "O 98%"}, {"frequency_cm-1": 330, "symmetry": "Eg", "relative_intensity": null, "raman_active": true, "kinetic_energy": "O 86%"}, {"frequency_cm-1": 333, "symmetry": "B2g", "relative_intensity": null, "raman_active": true, "kinetic_energy": "Si 58%, O 38%"}, {"frequency_cm-1": 337, "symmetry": "A2u (∥ c)", "relative_intensity": 5, "raman_active": false, "kinetic_energy": "Si 50%, O 46%"}, {"frequency_cm-1": 341, "symmetry": "Eu (⊥ c)", "relative_intensity": 0, "raman_active": false, "kinetic_energy": "O 81%"}, {"frequency_cm-1": 345, "symmetry": "A2g", "relative_intensity": null, "raman_active": false, "kinetic_energy": "O 59%, Si 41%"}, {"frequency_cm-1": 355, "symmetry": "A1g", "relative_intensity": null, "raman_active": true, "kinetic_energy": "O 89%"}, {"frequency_cm-1": 357, "symmetry": "A1u", "relative_intensity": null, "raman_active": false, "kinetic_energy": "O 86%"}, {"frequency_cm-1": 358, "symmetry": "Eg", "relative_intensity": null, "raman_active": true, "kinetic_energy": "O 81%"}, {"frequency_cm-1": 372, "symmetry": "A1g", "relative_intensity": null, "raman_active": true, "kinetic_energy": "O 65%, Si 34%"}, {"frequency_cm-1": 374, "symmetry": "B1u", "relative_intensity": null, "raman_active": false, "kinetic_energy": "O 72%, Si 28%"}, {"frequency_cm-1": 377, "symmetry": "B1g", "relative_intensity": null, "raman_active": true, "kinetic_energy": "O 70%, Si 29%"}, {"frequency_cm-1": 378, "symmetry": "B1u", "relative_intensity": null, "raman_active": false, "kinetic_energy": "O 55%, Si 45%"}, {"frequency_cm-1": 382, "symmetry": "A1u", "relative_intensity": null, "raman_active": false, "kinetic_energy": "O 53%, Si 35%"}, {"frequency_cm-1": 398, "symmetry": "B1g", "relative_intensity": null, "raman_active": true, "kinetic_energy": "O 66%, Si 32%"}, {"frequency_cm-1": 403, "symmetry": "Eg", "relative_intensity": null, "raman_active": true, "kinetic_energy": "O 72%, Si 21%"}, {"frequency_cm-1": 405, "symmetry": "Eu (⊥ c)", "relative_intensity": 14, "raman_active": false, "kinetic_energy": "O 71%, Si 22%"}, {"frequency_cm-1": 416, "symmetry": "B2u", "relative_intensity": null, "raman_active": false, "kinetic_energy": "O 97%"}, {"frequency_cm-1": 418, "symmetry": "B2g", "relative_intensity": null, "raman_active": true, "kinetic_energy": "O 99%"}, {"frequency_cm-1": 418, "symmetry": "A2u (∥ c)", "relative_intensity": 2, "raman_active": false, "kinetic_energy": "O 88%"}, {"frequency_cm-1": 419, "symmetry": "Eu (⊥ c)", "relative_intensity": 14, "raman_active": false, "kinetic_energy": "O 66%, Si 27%"}, {"frequency_cm-1": 421, "symmetry": "A2g", "relative_intensity": null, "raman_active": false, "kinetic_energy": "O 89%"}, {"frequency_cm-1": 425, "symmetry": "A1g", "relative_intensity": null, "raman_active": true, "kinetic_energy": "O 71%, Si 29%"}, {"frequency_cm-1": 425, "symmetry": "A1u", "relative_intensity": null, "raman_active": false, "kinetic_energy": "O 71%, Si 26%"}, {"frequency_cm-1": 425, "symmetry": "Eg", "relative_intensity": null, "raman_active": true, "kinetic_energy": "O 66%, Si 26%"}, {"frequency_cm-1": 435, "symmetry": "B2g", "relative_intensity": null, "raman_active": true, "kinetic_energy": "O 92%"}, {"frequency_cm-1": 441, "symmetry": "Eu (⊥ c)", "relative_intensity": 0, "raman_active": false, "kinetic_energy": "O 84%"}, {"frequency_cm-1": 443, "symmetry": "Eg", "relative_intensity": null, "raman_active": true, "kinetic_energy": "O 81%"}, {"frequency_cm-1": 457, "symmetry": "B2u", "relative_intensity": null, "raman_active": false, "kinetic_energy": "O 88%"}, {"frequency_cm-1": 457, "symmetry": "B1g", "relative_intensity": null, "raman_active": true, "kinetic_energy": "O 81%, Si 19%"}, {"frequency_cm-1": 473, "symmetry": "B1u", "relative_intensity": null, "raman_active": false, "kinetic_energy": "O 81%, Si 19%"}, {"frequency_cm-1": 476, "symmetry": "A1g", "relative_intensity": null, "raman_active": true, "kinetic_energy": "O 88%"}, {"frequency_cm-1": 478, "symmetry": "Eu (⊥ c)", "relative_intensity": 32, "raman_active": false, "kinetic_energy": "O 69%, Si 26%"}, {"frequency_cm-1": 479, "symmetry": "Eg", "relative_intensity": null, "raman_active": true, "kinetic_energy": "O 68%, Si 27%"}, {"frequency_cm-1": 487, "symmetry": "A1u", "relative_intensity": null, "raman_active": false, "kinetic_energy": "O 86%"}, {"frequency_cm-1": 499, "symmetry": "A2g", "relative_intensity": null, "raman_active": false, "kinetic_energy": "O 92%"}, {"frequency_cm-1": 505, "symmetry": "A2u (∥ c)", "relative_intensity": 0, "raman_active": false, "kinetic_energy": "O 90%"}, {"frequency_cm-1": 519, "symmetry": "Eu (⊥ c)", "relative_intensity": 13, "raman_active": false, "kinetic_energy": "O 64%, Si 26%"}, {"frequency_cm-1": 531, "symmetry": "Eg", "relative_intensity": null, "raman_active": true, "kinetic_energy": "O 63%, Si 25%"}, {"frequency_cm-1": 549, "symmetry": "A2u (∥ c)", "relative_intensity": 26, "raman_active": false, "kinetic_energy": "O 75%, Si 25%"}, {"frequency_cm-1": 560, "symmetry": "A1u", "relative_intensity": null, "raman_active": false, "kinetic_energy": "O 64%, Si 36%"}, {"frequency_cm-1": 567, "symmetry": "A1g", "relative_intensity": null, "raman_active": true, "kinetic_energy": "O 64%, Si 36%"}, {"frequency_cm-1": 570, "symmetry": "A2g", "relative_intensity": null, "raman_active": false, "kinetic_energy": "O 55%, Si 45%"}, {"frequency_cm-1": 573, "symmetry": "A2u (∥ c)", "relative_intensity": 10, "raman_active": false, "kinetic_energy": "Si 60%, O 40%"}, {"frequency_cm-1": 593, "symmetry": "Eu (⊥ c)", "relative_intensity": 1, "raman_active": false, "kinetic_energy": "Si 55%, O 40%"}, {"frequency_cm-1": 595, "symmetry": "Eg", "relative_intensity": null, "raman_active": true, "kinetic_energy": "Si 55%, O 40%"}, {"frequency_cm-1": 618, "symmetry": "A2g", "relative_intensity": null, "raman_active": false, "kinetic_energy": "O 68%, Si 32%"}, {"frequency_cm-1": 649, "symmetry": "B2u", "relative_intensity": null, "raman_active": false, "kinetic_energy": "Si 76%, O 24%"}, {"frequency_cm-1": 652, "symmetry": "B2g", "relative_intensity": null, "raman_active": true, "kinetic_energy": "Si 75%, O 25%"}, {"frequency_cm-1": 659, "symmetry": "Eu (⊥ c)", "relative_intensity": 24, "raman_active": false, "kinetic_energy": "Si 67%, O 32%"}, {"frequency_cm-1": 660, "symmetry": "Eg", "relative_intensity": null, "raman_active": true, "kinetic_energy": "Si 67%, O 32%"}, {"frequency_cm-1": 753, "symmetry": "Eu (⊥ c)", "relative_intensity": 3, "raman_active": false, "kinetic_energy": "Si 87%", "motion": "stretches Si–O"}, {"frequency_cm-1": 755, "symmetry": "Eg", "relative_intensity": null, "raman_active": true, "kinetic_energy": "Si 86%"}, {"frequency_cm-1": 762, "symmetry": "B1g", "relative_intensity": null, "raman_active": true, "kinetic_energy": "Si 81%, O 18%", "motion": "stretches Si–O"}, {"frequency_cm-1": 770, "symmetry": "B1u", "relative_intensity": null, "raman_active": false, "kinetic_energy": "Si 77%, O 23%", "motion": "stretches Si–O"}, {"frequency_cm-1": 772, "symmetry": "B2g", "relative_intensity": null, "raman_active": true, "kinetic_energy": "Si 80%, O 20%", "motion": "stretches Si–O"}, {"frequency_cm-1": 781, "symmetry": "B2u", "relative_intensity": null, "raman_active": false, "kinetic_energy": "Si 76%, O 24%", "motion": "stretches Si–O"}, {"frequency_cm-1": 782, "symmetry": "A1g", "relative_intensity": null, "raman_active": true, "kinetic_energy": "Si 82%, O 18%"}, {"frequency_cm-1": 794, "symmetry": "A1u", "relative_intensity": null, "raman_active": false, "kinetic_energy": "Si 82%, O 18%"}, {"frequency_cm-1": 968, "symmetry": "B1g", "relative_intensity": null, "raman_active": true, "kinetic_energy": "O 71%, Si 29%", "motion": "stretches Si–O"}, {"frequency_cm-1": 972, "symmetry": "B1u", "relative_intensity": null, "raman_active": false, "kinetic_energy": "O 71%, Si 29%", "motion": "stretches Si–O"}, {"frequency_cm-1": 990, "symmetry": "B2g", "relative_intensity": null, "raman_active": true, "kinetic_energy": "O 59%, Si 41%", "motion": "stretches Si–O"}, {"frequency_cm-1": 995, "symmetry": "B2u", "relative_intensity": null, "raman_active": false, "kinetic_energy": "O 59%, Si 41%", "motion": "stretches Si–O"}, {"frequency_cm-1": 995, "symmetry": "Eg", "relative_intensity": null, "raman_active": true, "kinetic_energy": "O 64%, Si 36%", "motion": "stretches Si–O"}, {"frequency_cm-1": 997, "symmetry": "Eu (⊥ c)", "relative_intensity": 80, "raman_active": false, "kinetic_energy": "O 64%, Si 36%", "motion": "stretches Si–O"}, {"frequency_cm-1": 1006, "symmetry": "Eu (⊥ c)", "relative_intensity": 28, "raman_active": false, "kinetic_energy": "O 62%, Si 38%", "motion": "stretches Si–O"}, {"frequency_cm-1": 1006, "symmetry": "Eg", "relative_intensity": null, "raman_active": true, "kinetic_energy": "O 61%, Si 39%", "motion": "stretches Si–O"}, {"frequency_cm-1": 1019, "symmetry": "A2g", "relative_intensity": null, "raman_active": false, "kinetic_energy": "O 76%, Si 24%", "motion": "stretches Si–O"}, {"frequency_cm-1": 1019, "symmetry": "A2u (∥ c)", "relative_intensity": 5, "raman_active": false, "kinetic_energy": "O 76%, Si 24%", "motion": "stretches Si–O"}, {"frequency_cm-1": 1022, "symmetry": "A1g", "relative_intensity": null, "raman_active": true, "kinetic_energy": "O 77%, Si 23%", "motion": "stretches Si–O"}, {"frequency_cm-1": 1024, "symmetry": "A1u", "relative_intensity": null, "raman_active": false, "kinetic_energy": "O 78%, Si 22%", "motion": "stretches Si–O"}, {"frequency_cm-1": 1057, "symmetry": "Eg", "relative_intensity": null, "raman_active": true, "kinetic_energy": "O 79%, Si 21%", "motion": "stretches Si–O"}, {"frequency_cm-1": 1058, "symmetry": "Eu (⊥ c)", "relative_intensity": 100, "raman_active": false, "kinetic_energy": "O 78%, Si 22%", "motion": "stretches Si–O"}, {"frequency_cm-1": 1058, "symmetry": "B1g", "relative_intensity": null, "raman_active": true, "kinetic_energy": "O 83%, Si 17%", "motion": "stretches Si–O"}, {"frequency_cm-1": 1058, "symmetry": "B1u", "relative_intensity": null, "raman_active": false, "kinetic_energy": "O 82%, Si 18%", "motion": "stretches Si–O"}, {"frequency_cm-1": 1067, "symmetry": "A2g", "relative_intensity": null, "raman_active": false, "kinetic_energy": "O 68%, Si 32%", "motion": "stretches Si–O"}, {"frequency_cm-1": 1074, "symmetry": "A2u (∥ c)", "relative_intensity": 13, "raman_active": false, "kinetic_energy": "O 65%, Si 35%", "motion": "stretches Si–O"}, {"frequency_cm-1": 1082, "symmetry": "A1g", "relative_intensity": null, "raman_active": true, "kinetic_energy": "O 62%, Si 38%", "motion": "stretches Si–O"}, {"frequency_cm-1": 1095, "symmetry": "A1u", "relative_intensity": null, "raman_active": false, "kinetic_energy": "O 61%, Si 39%", "motion": "stretches Si–O"}, {"frequency_cm-1": 1104, "symmetry": "Eu (⊥ c)", "relative_intensity": 0, "raman_active": false, "kinetic_energy": "O 80%, Si 20%", "motion": "stretches Si–O"}, {"frequency_cm-1": 1107, "symmetry": "Eg", "relative_intensity": null, "raman_active": true, "kinetic_energy": "O 80%, Si 20%", "motion": "stretches Si–O"}, {"frequency_cm-1": 1108, "symmetry": "B2g", "relative_intensity": null, "raman_active": true, "kinetic_energy": "O 85%, Si 15%", "motion": "stretches Si–O"}, {"frequency_cm-1": 1109, "symmetry": "B2u", "relative_intensity": null, "raman_active": false, "kinetic_energy": "O 85%, Si 15%", "motion": "stretches Si–O"}, {"frequency_cm-1": 1152, "symmetry": "B1u", "relative_intensity": null, "raman_active": false, "kinetic_energy": "O 85%", "motion": "stretches Si–O"}, {"frequency_cm-1": 1152, "symmetry": "B1g", "relative_intensity": null, "raman_active": true, "kinetic_energy": "O 86%", "motion": "stretches Si–O"}, {"frequency_cm-1": 1167, "symmetry": "Eu (⊥ c)", "relative_intensity": 8, "raman_active": false, "kinetic_energy": "O 84%, Si 16%", "motion": "stretches Si–O"}, {"frequency_cm-1": 1174, "symmetry": "Eg", "relative_intensity": null, "raman_active": true, "kinetic_energy": "O 83%, Si 17%", "motion": "stretches Si–O"}, {"frequency_cm-1": 1199, "symmetry": "A2u (∥ c)", "relative_intensity": 79, "raman_active": false, "kinetic_energy": "O 80%, Si 20%", "motion": "stretches Si–O"}, {"frequency_cm-1": 1293, "symmetry": "A2g", "relative_intensity": null, "raman_active": false, "kinetic_energy": "O 72%, Si 28%", "motion": "stretches Si–O"}]}, "ground_state": {"method": "r²SCAN", "program": "dft", "energy_above_hull_meV_per_atom": 12, "magnetic_order": "ferromagnetic", "kind_of_order_is_decided_in_this_method": false}, "notes_on_the_results": {"notes": ["The Born charges, as means over directions and each element's atoms, are 2.48 for Ca, 1.77 for Cu, 3.39 for Si and −1.78 for O. A line's dipole needn't follow from the mean Born charges, since their principal values run from 0.70 to 2.31 for Cu and from −3.18 to −1.07 for O.", "The remaining notes are on the crystal's structure and ground state.", "The magnetic order is undecided, since the lowest states are too close to rank with confidence.", "Without a U, the gap in r²SCAN of a compound with moments on an open d shell can be several times too narrow."]}, "run_times": {"this_property": ["r²SCAN finite-difference Γ-point phonons with their ground state (64 atoms, 18 k-points, spin-polarised): 44 min on 16 vCPUs (AMD EPYC).", "r²SCAN single point with Berry-phase polarisation, 28 runs (64 atoms, 32 k-points, spin-polarised): 4.2 to 9.6 min each on 16 vCPUs (AMD EPYC), summing to 3.3 h.", "HSE06 single point (64 atoms, 8 k-points, spin-polarised): 2.0 min on 16 vCPUs (AMD EPYC).", "HSE06 DFPT permittivity and Born charges with their ground state (64 atoms, 8 k-points, spin-polarised): 30 min on 32 vCPUs (AMD EPYC).", "Together these used 81 vCPU-hours."]}}